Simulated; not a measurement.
{"series": "CH3C(C)CCH3* → CH3C(C)CCH2* + H*, on the clean faces of conductors", "what_changes": "the face", "about": "These values are gathered from the members' own records, and the series may have further members that aren't given here. A pair of members is compared in the methods that have both. The methods disagree on it if two put it in opposite orders, each by more than any stated margin, and it's otherwise too close to tell if one is within that margin. Signs are counted likewise. A percentage is null where the mean size is within the margin. Agreement between methods doesn't show that they're right.", "quantities": [{"quantity": "the reaction's energy, in eV", "methods_and_checks": ["Plane-wave PAW DFT. rev-vdW-DF2 made the structures and vibrations, from starts that learned potentials proposed, and r²SCAN+rVV10, optB88-vdW and RPBE are single points on those structures. optB88-vdW is close kin to rev-vdW-DF2, so their agreement shows little, and RPBE has no dispersion, so it binds large fragments too weakly. A star marks what is adsorbed. Each fragment is alone in its cell on a clean face, where a film that grows is crowded and rough. Energies are electronic, with no zero-point energy unless they say so. Against 9 binding energies of H, O and small molecules on Ru, Rh and Ir, derived from measurements, the mean absolute error was 0.33 eV (29% of the mean size) in rev-vdW-DF2, 0.49 (43%) in r²SCAN+rVV10, 0.33 (29%) in optB88-vdW and 0.29 (25%) in RPBE. In rev-vdW-DF2, all of them were too strong. RPBE's error is mostly that of NH₃ and two alkanes, which it binds too weakly or not at all. In rev-vdW-DF2, 7 differences between them of over 0.2 eV (0.61 on average) were 25% off, and 100% had the right sign. So rev-vdW-DF2 missed our pass mark (0.2 eV and 25%, with differences under 50% off and 85% right in sign). Trends between faces are barely tested. No measured case had a halogen, a precursor or a large ligand, or was on Mo or a compound."], "members": [{"member": "CsCl-type RuSi(110)", "rev-vdW-DF2": 0.27, "r²SCAN+rVV10": 0.25, "optB88-vdW": 0.43, "RPBE": 0.55}, {"member": "Ru(0001)", "rev-vdW-DF2": -0.33, "r²SCAN+rVV10": -0.35, "optB88-vdW": -0.26, "RPBE": -0.22}], "agreement": {"margin": 0.05, "all methods but RPBE": {"on_each_member's_sign": {"agree": 2, "disagree": 0}, "on_each_pair's_order": {"agree": 1, "disagree": 0}}, "all methods": {"on_each_member's_sign": {"agree": 2, "disagree": 0}, "on_each_pair's_order": {"agree": 1, "disagree": 0}}, "r²SCAN+rVV10 against rev-vdW-DF2": {"on_each_member's_sign": {"agree": 2, "disagree": 0}, "on_each_pair's_order": {"agree": 1, "disagree": 0}, "mean_difference": -0.02, "mean_absolute_difference_as_percent_of_the_mean_size": 6.7, "mean_absolute_difference_in_changes_between_members_as_percent_of_their_mean_size": 0.0}, "optB88-vdW against rev-vdW-DF2": {"on_each_member's_sign": {"agree": 2, "disagree": 0}, "on_each_pair's_order": {"agree": 1, "disagree": 0}, "mean_difference": 0.115, "mean_absolute_difference_as_percent_of_the_mean_size": 38.3, "mean_absolute_difference_in_changes_between_members_as_percent_of_their_mean_size": 15.0}, "RPBE against rev-vdW-DF2": {"on_each_member's_sign": {"agree": 2, "disagree": 0}, "on_each_pair's_order": {"agree": 1, "disagree": 0}, "mean_difference": 0.195, "mean_absolute_difference_as_percent_of_the_mean_size": 65.0, "mean_absolute_difference_in_changes_between_members_as_percent_of_their_mean_size": 28.3}}}, {"quantity": "the barrier, as the rise from the reactants to the highest of them, the top and the products, in eV", "methods_and_checks": ["Plane-wave PAW DFT. rev-vdW-DF2 made the structures and vibrations, from starts that learned potentials proposed, and r²SCAN+rVV10, optB88-vdW and RPBE are single points on those structures. optB88-vdW is close kin to rev-vdW-DF2, so their agreement shows little, and RPBE has no dispersion, so it binds large fragments too weakly. A star marks what is adsorbed. Each fragment is alone in its cell on a clean face, where a film that grows is crowded and rough. Energies are electronic, with no zero-point energy unless they say so. Against 15 barriers of small molecules on Ru, Rh, Ir and NiAl, derived from measurements (three are those of functionals that match molecular beams, one of them RPBE), the mean absolute error was 0.41 eV (46% of the mean size) in rev-vdW-DF2, 0.50 (55%) in r²SCAN+rVV10, 0.35 (39%) in optB88-vdW and 0.16 (18%) in RPBE. On average rev-vdW-DF2 put the 7 from the gas 0.56 eV (77%) too low, the 5 splittings on the surface 0.29 eV (31%) too low and the 3 recombinations 0.28 eV (22%) too high. In rev-vdW-DF2, 29 differences between them of over 0.2 eV (0.87 on average) were 58% off, and 86% had the right sign. So rev-vdW-DF2 missed our pass mark (0.2 eV and 25%, with differences under 50% off and 85% right in sign). RPBE met it. Trends between faces are barely tested. No measured case had a halogen, a precursor or a large ligand, or was on Mo or a silicide."], "members": [{"member": "CsCl-type RuSi(110)", "rev-vdW-DF2": 0.67, "r²SCAN+rVV10": 0.63, "optB88-vdW": 0.87, "RPBE": 0.94}, {"member": "Ru(0001)", "rev-vdW-DF2": 0.33, "r²SCAN+rVV10": 0.35, "optB88-vdW": 0.41, "RPBE": 0.42}], "agreement": {"margin": 0.05, "all methods but RPBE": {"on_each_member's_sign": {"agree": 2, "disagree": 0}, "on_each_pair's_order": {"agree": 1, "disagree": 0}}, "all methods": {"on_each_member's_sign": {"agree": 2, "disagree": 0}, "on_each_pair's_order": {"agree": 1, "disagree": 0}}, "r²SCAN+rVV10 against rev-vdW-DF2": {"on_each_member's_sign": {"agree": 2, "disagree": 0}, "on_each_pair's_order": {"agree": 1, "disagree": 0}, "mean_difference": -0.01, "mean_absolute_difference_as_percent_of_the_mean_size": 6.0, "mean_absolute_difference_in_changes_between_members_as_percent_of_their_mean_size": 17.6}, "optB88-vdW against rev-vdW-DF2": {"on_each_member's_sign": {"agree": 2, "disagree": 0}, "on_each_pair's_order": {"agree": 1, "disagree": 0}, "mean_difference": 0.14, "mean_absolute_difference_as_percent_of_the_mean_size": 28.0, "mean_absolute_difference_in_changes_between_members_as_percent_of_their_mean_size": 35.3}, "RPBE against rev-vdW-DF2": {"on_each_member's_sign": {"agree": 2, "disagree": 0}, "on_each_pair's_order": {"agree": 1, "disagree": 0}, "mean_difference": 0.18, "mean_absolute_difference_as_percent_of_the_mean_size": 36.0, "mean_absolute_difference_in_changes_between_members_as_percent_of_their_mean_size": 52.9}}}]}